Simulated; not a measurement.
{"formula": "Sn", "space_group": "Fd-3m", "property": "relaxed structure and ground state", "method": {"name": "OFR2", "program": "VASP 6.6.1", "in_general": "The crystal is relaxed with density functional theory in VASP, a plane-wave PAW code, using OFR2, a meta-GGA functional that takes the density's Laplacian in place of the orbitals' kinetic energy, with spin. DFT starts from a learned potential's guess (PET-MAD or PET-OMat) where that lies near the starting structure, and from the starting structure too where the guess goes far. A few collinear magnetic orders are tried wherever a moment survives, and the relaxation keeps the starting symmetry unless such an order lowers it. All this is at 0 K, for perfectly ordered crystals, without zero-point energy, spin–orbit coupling, a Hubbard U or long-range dispersion forces. VASP gives the energies, forces and stresses, and our own optimiser moves the atoms and the cell, with the stress corrected for the finite cutoff. In our tests 14 of 17 magnets with up to four atoms gave a result, for 4 to 38 core-hours each, and most larger ones hadn't after three hours on 16 CPUs. Its stress missed its energy's slope by enough to move the volumes of elemental H, Mn and Fe by 4 to 5%, and its forces on Zr were noisy by up to 0.08 eV/Å. Two elements that it doesn't take here converged in it to energies that seem too low by over 0.1 eV per atom, and a compound could do the same."}, "notes": ["Formation energy: 0.000 eV per atom, from grey Sn (space group Fd-3m)."], "structure": {"origin_choice": 2, "cell": {"a": 6.521}, "sites": [["Sn", "8a", 0.125, 0.125, 0.125]], "relaxed_in": "OFR2", "starting_structure": "a measured one from the Crystallography Open Database", "before_relaxation": {"space_group": "Fd-3m", "origin_choice": 2, "cell": {"a": 6.491}, "sites": [["Sn", "8a", 0.125, 0.125, 0.125]]}}, "values": {"volume_Å3_per_atom": 34.67, "density_g_per_cm3": 5.69, "formation_energy_eV_per_atom": 0.0, "band_gap_eV": 0.0, "magnetic_order": "none"}, "measured": ["Measured at an unlisted temperature: a = 6.491 Å (Wyckoff, Crystal Structures, volume 1, 1963; COD 9008568). The relaxed volume is 1.4% larger."], "notes_on_the_results": {"notes": ["Relaxed Sn: space group Fd-3m, 2 atoms in the primitive cell, 34.67 Å³ per atom, 5.69 g/cm³", "Neighbours: Sn has 4 Sn at 2.82 Å [tetrahedron].", "Magnetism: no moments survive from a start with parallel spins.", "Band gap (OFR2): none, or under 0.05 eV, as the valence and conduction bands touch or nearly do. The density of states at the Fermi level, averaged over about 0.1 eV, is 0.03 per eV per atom."]}, "run_times": {"this_calculation": ["VASP, OFR2 single point (2 atoms, 4×4×4 k-mesh, spin-polarised, light settings): 54 s on 4 vCPUs (AMD EPYC).", "The learned potential PET-OMat, finite-difference Hessian to precondition DFT's relaxation, 2 runs (2 atoms): 11 to 15 s each on 4 vCPUs (AMD EPYC).", "VASP, OFR2 relaxation (2 atoms, 9×9×9 k-mesh, 4 steps): 11 min on 4 vCPUs (AMD EPYC).", "VASP, OFR2 relaxation (2 atoms, 12×12×12 k-mesh, 3 steps): 3.7 min on 16 vCPUs (Intel Xeon).", "VASP, OFR2 single point with band energies (2 atoms, 9×9×9 k-mesh, bands at 259 k-points): 4.0 min on 4 vCPUs (AMD EPYC).", "Together these used 2.1 vCPU-hours."]}}